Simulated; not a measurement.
{"formula": "Na2MnN2", "space_group": "Ibam", "property": "Bader charges", "method": {"name": "r²SCAN, with Bader's analysis of the density", "program": "our DFT code", "known_error": "In our tests on over 100 crystals, our DFT code's and VASP's mean charges of an element differed by 0.01 e in the median, and by about 0.3 e at most, in perchlorates, where our DFT code's match a calculation with all the electrons."}, "notes": ["A Bader charge is not an oxidation state: in a salt it's usually smaller, and in an alloy it also counts how the atoms share the space.", "Our own script averages the atoms' charges, and gives any maximum of the density on a bond between two like atoms of a non-metal or metalloid to those atoms.", "The remaining notes are on the crystal's structure and ground state.", "r²SCAN can choose the wrong magnetic order, or give one to a crystal that really has none."], "caution": "The crystal's structure or ground state is in some doubt; see the notes after the results.", "values": {"mean_charges_e": {"Na": 0.84, "Mn": 1.34, "N": -1.51}, "mean_basin_volumes_Å3": {"Na": 8.9, "Mn": 9.3, "N": 18.9}}, "structure": {"cell": {"a": 5.477, "b": 9.533, "c": 4.973}, "sites": [["Na", "8j", 0.1201, 0.3431, 0], ["Mn", "4a", 0, 0, 0.25], ["N", "8j", 0.1819, 0.096, 0]], "relaxed_in": "r²SCAN", "starting_structure": "a calculated one from the Alexandria database"}, "ground_state": {"method": "r²SCAN", "program": "our DFT code", "energy_above_hull_meV_per_atom": 0, "magnetic_order": "antiferromagnetic"}, "notes_on_the_results": {"notes": ["The remaining notes are on the crystal's structure and ground state.", "Without a U, the gap in r²SCAN of a compound with moments on an open d shell can be several times too narrow."]}, "run_times": {"this_property": ["Our DFT code, r²SCAN single point with Bader charges (20 atoms, 192 k-points, spin-polarised): 38 s on 16 vCPUs (AMD EPYC)."]}}